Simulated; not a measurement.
{"formula": "MnFeIrSi", "space_group": "F-43m", "property": "magnetocrystalline anisotropy and orbital moments", "method": {"name": "r²SCAN with spin–orbit coupling, in the projected form, by second variation, summed by tetrahedra", "program": "dft", "known_error": "On 20 ferromagnetic metals in our tests, given their measured structures and orders, it had the measured easy direction for 16 and the anisotropy constant within a factor of two for 10, but another order can reverse its sign. r²SCAN has no unique form for spins that can tilt. On 60 random magnets with small cells, in the DFT code but with smearing, older PAW data and coarser k-meshes, the spin–orbit part in its multicollinear form, which we trust less, differed from the projected form's by a median of 21%, and had the other sign for 6. In the projected form, second variation came within 10% of self-consistent runs for 56 of the 58 of those that had both."}, "notes": ["With so heavy an element, second variation can be a third off a self-consistent result.", "The anisotropy is for 0 K, and includes the dipolar energy. We haven't tested the orbital moments against measurements.", "The remaining notes are on the crystal's structure and ground state.", "r²SCAN puts the magnetic metals Cr, Fe and Co too low in energy beside many of their compounds, so one that has been made can seem unstable, most of all where that element is among its competing phases.", "r²SCAN can give a metal moments that are too large, or that the real one lacks, and can choose the wrong order."], "caution": "The crystal's structure or ground state is in some doubt; see the notes after the results.", "structure": {"cell": {"a": 5.826}, "sites": [["Mn", "4a", 0, 0, 0], ["Fe", "4c", 0.25, 0.25, 0.25], ["Ir", "4d", 0.75, 0.75, 0.75], ["Si", "4b", 0.5, 0.5, 0.5]], "relaxed_in": "r²SCAN", "starting_structure": "a calculated one from the Open Quantum Materials Database"}, "values": {"anisotropy_constant_MJ_per_m3": -5.27, "anisotropy_energy_meV_per_magnetic_atom": -0.81, "easy_plane_at_right_angles_to": "[1 −1 1]", "direction_is_clear_of_the_k_point_error": true, "orbital_moments_μB": {"spins along [1 −1 1]": {"Mn": 0.038, "Fe": -0.004}, "spins along [110]": {"Mn": 0.045, "Fe": -0.001}}}, "ground_state": {"method": "r²SCAN", "program": "dft", "energy_above_hull_meV_per_atom": 128, "magnetic_order": "antiferromagnetic"}, "notes_on_the_results": {"notes": ["In the calculated order, spins are opposed in 1/4 of the Fe–Mn pairs at 2.52 Å. The real crystal's pattern can be another.", "Spin–orbit coupling is added to the collinear state by second variation. In r²SCAN the spin moments within atomic spheres are Mn ±3.34, Fe ±1.61, Ir ±0.09 μB. The magnetic atoms are taken to be those of Mn and Fe.", "The spins lie in the plane at right angles to [1 −1 1]. Along [1 −1 1] they cost 0.81 meV per magnetic atom more, so K = −5.27 MJ/m³, to within about 0.14 from the k-points and how they are summed. The order has less symmetry than the crystal, and this is for the domain whose spins are reversed by the shortest step along [101] and kept by that along [011].", "In meV per magnetic atom, the energy along [110] less that along [1 −1 1] is made of −0.70 from spin–orbit coupling in second variation with smearing, +0.00 from removing the smearing and −0.10 from the dipolar fields between the atoms (without a sample's shape). Half the change in each element's spin–orbit energy is Mn +0.04, Fe +0.04, Ir −0.74, Si +0.00. That splits what two elements cause together equally between them, and would add up to the first part if second order were exact.", "Orbital moments are means over a site's atoms, projected on orthogonalised (Löwdin) atomic orbitals, in second variation, and positive where parallel to the atom's spin.", "The dipolar part is summed over the spin density of the run without spin–orbit coupling. It leaves out each atom's field on itself, taking an atom to be all the points that lie nearest to it.", "In its projected form, r²SCAN sees the spin density only along the direction that is being tested, so a tilt of the spins away from that direction has no exchange field.", "The finest k-mesh has 3,200 points. The directions' energies are summed on it by tetrahedra, which have no smearing but converge more slowly with the k-mesh. The density, the spin and orbital moments and the elements' shares have a Gaussian smearing of 0.1 eV. The PAW data and the cutoff, of 627 eV, are the defaults of the DFT code.", "The remaining notes are on the crystal's structure and ground state.", "In its magnetic order, a distortion strains the crystal by up to 0.7% and shifts atoms by up to 0.04 Å, which is averaged out in the structure that is given."]}, "run_times": {"this_property": ["r²SCAN single point (8 atoms, 400 k-points, spin-polarised): 19 s on 4 vCPUs (Intel Xeon).", "NumPy and SciPy, dipolar sum over the spin density: 4 s on 4 vCPUs (Intel Xeon).", "r²SCAN single point with force-theorem magnetic anisotropy, continued from the converged state (8 atoms, 400 k-points, 3,200-point k-mesh for the non-self-consistent bands, spin-polarised): 5.3 min on 4 vCPUs (Intel Xeon).", "Together these used 23 vCPU-minutes."]}}